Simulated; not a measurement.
{"molecule": "GeH(OMe)", "what": "The cross section and rate for the ionisation of hydrido(methoxo)germanium by electrons, with its polarisability, in the gas", "formula": "CH4GeO", "ligands": {"OMe": "methoxo"}, "about": "Each species is calculated as one molecule in vacuum, in its lowest form found. Molecules are chosen to fill series, and some have never been made.", "series": ["The ions of MH(OMe), in the gas", "The ions of Ge(OMe)X, in the gas", "The ions of GeHX, in the gas", "The ions of GeHₙ(OMe), in the gas", "The ions of GeH₂₋ₙ(OMe)ₙ, in the gas", "The ions of GeH(OMe)ₙ, in the gas"], "method": {"structure": "The lowest form found of the neutral, a singlet, from starts that the learned potential OrbMol-v2 proposed. It was relaxed in ωB97X-D3(BJ), in PySCF.", "cross_section": "The binary-encounter-Bethe (BEB) model of Kim and Rudd (Phys. Rev. A 50, 3954), a formula with no fitted constant, on the binding and kinetic energies of Hartree–Fock orbitals from PySCF 2.15.1. Those are in def2-TZVP. The level with the largest share (96%) of the orbital that ωB97X-D3(BJ)'s ion lacks is moved to ωB97M-V's vertical ionisation energy, as is any that lies above that, and the others keep Hartree–Fock's energies, which are often too deep. The rates depend strongly on those levels, so they're rougher than the peak. It's the total over all the ions that a collision gives, but leaves out excitation followed by autoionisation. Orbitals of like energies are listed together. Atoms beyond Ne have that basis uncontracted, and SBKJC core potentials, after Huo and Kim (Chem. Phys. Lett. 319, 576). Ionisation from those cores is left out.", "on_G₀W₀'s_levels": "The same sum, on ωB97X-D3(BJ)'s orbitals in that basis, with their binding energies from PySCF's G₀W₀ (density-fitted, by analytic continuation), and with no level moved. Each estimates a band of the photoelectron spectrum, without spin–orbit coupling, though beyond about 20 eV a real band often breaks up into satellites. Levels that DFT puts deeper than 40 eV only keep DFT's energies, and are marked so. A level's make-up is Löwdin's, in the free atoms' orbitals.", "dipole_and_polarisability": "ωB97M-V without its VV10 term, in PySCF, with all electrons in x2c-TZVPPall and diffuse functions. The polarisability is the electronic part alone, from the dipole in small static fields."}, "checks_against_measurements": ["On 13 measured peak cross sections of main-group molecules (etchants, CO2 and halides of Si, Ga, Ge and Sn), BEB on Hartree–Fock's levels is off by a mean of 1.54 Å² (20.6%), and it misses the limits that were set beforehand (20% in values, 50% in their differences, and 85% of those with the right sign). Its mean signed error is -9.8%, and its largest is 3.71 Å². Its differences between related molecules are 38% off, and 10 of the 11 that are clearly not zero have the right sign. On those 13, BEB on G₀W₀'s levels is off by 22.7%, and misses the limits too. On 7 more (alcohols, oxides of nitrogen and C2H2), which are too few to judge, the two are off by 12.5% and 20.6%, or 16.1% and 19.5% with a rough value for SiMe4.", "The rates, and the cross sections away from the peak, aren't checked.", "On 240 measured photoelectron bands up to 20 eV, of 50 small closed-shell molecules with no metal (matched in order), G₀W₀ is off by a mean of 0.24 eV (1.6%) and at most 1.0 eV, which passes the limit of 3% that was set beforehand. On 58 measured first bands of closed shells, many with heavy atoms, G₀W₀ is off by a mean of 0.15 eV (1.3%) and at most 0.5 eV, which passes the limit of 3% that was set beforehand. Radicals' aren't checked.", "On 16 measured polarisabilities (of hydrides, halides, three metallocenes and OsO4), ωB97M-V is off by a mean of 0.31 Å³ (3.6%), which passes the limit of 6% that was set beforehand, as do its trends. It had no case like this one, so this counts as unchecked."], "vertical_ionisation_energy_eV": {"ωB97M-V": 9.34, "PBE0-D3(BJ)": 9.23, "r²SCAN-D4": 9.17, "B2GP-PLYP-D3(BJ)": 9.25, "CCSD(T)": 9.39}, "Hartree–Fock_orbitals_[binding_eV,kinetic_eV,electrons]": [[9.3, 15.2, 2, "moved to the ionisation energy"], [12.2, 48.3, 4], [15.0, 26.6, 2], [16.6, 39.9, 2], [16.7, 33.7, 2], [19.1, 29.9, 2], [25.0, 40.8, 2], [36.1, 69.0, 2], [306.6, 436.0, 2], [559.1, 794.5, 2]], "BEB_cross_section_Å²": {"10 eV": 0.152, "12 eV": 0.617, "15 eV": 1.57, "20 eV": 3.32, "30 eV": 5.87, "50 eV": 7.81, "70 eV": 8.16, "100 eV": 7.87, "200 eV": 6.18, "500 eV": 3.6, "1000 eV": 2.18}, "its_peak": {"eV": 70, "Å²": 8.16}, "BEB_rate_coefficient_for_Maxwellian_electrons_m³_per_s": {"kT = 2 eV": {"value": 3.1e-16, "with_the_methods'_highest_and_lowest_ionisation_energies": [3e-16, 3.4e-16]}, "kT = 3 eV": {"value": 2.2e-15, "with_the_methods'_highest_and_lowest_ionisation_energies": [2.1e-15, 2.3e-15]}, "kT = 5 eV": {"value": 1.3e-14, "with_the_methods'_highest_and_lowest_ionisation_energies": [1.3e-14, 1.3e-14]}, "kT = 10 eV": {"value": 6.1e-14, "with_the_methods'_highest_and_lowest_ionisation_energies": [6e-14, 6.2e-14]}}, "on_G₀W₀'s_levels": {"G₀W₀_levels_[binding_eV,kinetic_eV,electrons,make-up]": [[9.4, 16.3, 2, "49% Ge 4p, 23% H 1s"], [11.1, 50.9, 4, "65% O 2p"], [14.3, 29.3, 2, "28% H 1s, 20% C 2p"], [15.4, 38.1, 2, "39% C 2p, 33% O 2p"], [15.6, 32.6, 2, "48% C 2p, 24% H 1s"], [17.7, 28.6, 2, "33% Ge 4s, 28% O 2p"], [22.4, 42.0, 2, "37% C 2s, 29% H 1s"], [30.7, 69.1, 2, "66% O 2s"], [280.6, 435.6, 2, "99% C 1s", "DFT's"], [522.9, 793.9, 2, "100% O 1s", "DFT's"]], "BEB_cross_section_Å²": {"10 eV": 0.125, "12 eV": 0.697, "15 eV": 1.77, "20 eV": 3.8, "30 eV": 6.56, "50 eV": 8.62, "70 eV": 8.96, "100 eV": 8.6, "200 eV": 6.72, "500 eV": 3.9, "1000 eV": 2.35}, "its_peak": {"eV": 69, "Å²": 8.96}, "BEB_rate_coefficient_for_Maxwellian_electrons_m³_per_s": {"kT = 2 eV": 3.3e-16, "kT = 3 eV": 2.4e-15, "kT = 5 eV": 1.4e-14, "kT = 10 eV": 6.8e-14}, "agreement": "Its first level, at 9.42 eV, is 1% above ωB97M-V's vertical ionisation energy. Its peak is 10% above that on Hartree–Fock's levels, and its rate at kT = 3 eV is 11% above theirs."}, "in_ωB97M-V": {"dipole_moment_D": 0.84, "mean_polarisability_Å³": 7.69}, "atoms_in_ωB97X-D3(BJ)_Å": "Ge 0.000 0.000 0.000; H 1.236 -0.259 1.001; C 2.399 0.709 -1.385; O 0.991 0.573 -1.352; H 2.804 0.092 -2.193; H 2.657 1.754 -1.584; H 2.854 0.402 -0.437", "run_times": ["ωB97X-D3(BJ) relaxations of a neutral species, with its vibrations, and its single points in four functionals and with spin–orbit coupling, and its ions at that structure, its Hartree–Fock orbitals and its dipole in small fields, in PySCF (7 atoms): 179 s on 4 vCPUs (AMD EPYC).", "ωB97X-D3(BJ) single points of a neutral and its cation, with the neutral's Hartree–Fock orbitals and G0W0 levels, in PySCF (7 atoms): 34 s on 4 vCPUs (Intel Xeon)."]}